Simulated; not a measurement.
{"formula": "YMg2Ag2", "space_group": "I4/mmm", "property": "plasma frequency and Fermi velocity", "method": {"name": "r²SCAN", "program": "The DFT code and BoltzTraP2 26.3.1", "known_error": "In our tests on 28 metals, its plasma frequencies missed the measured ones by 13% in the median and were mostly too high, most of all in the magnets Fe and FeSn, at 1.7 and 2.6 times the measured."}, "notes": ["BoltzTraP2 interpolated the bands from 525 irreducible k-points. The sums over the Fermi surface are at 300 K, without spin–orbit coupling. The plasma frequency is Drude's, unscreened. All electrons are taken to have one mean free path λ, which isn't calculated. Correlations that make electrons heavier are left out."], "values": {"plasma_frequency_eV": 6.06, "rms_fermi_velocity_1e5_m_per_s": 7.41, "resistivity_times_mean_free_path_1e-16_ohm_m2": 10.3, "lowest_plasma_frequency_eV": 5.68, "highest_plasma_frequency_eV": 6.25, "resistivity_times_mean_free_path_along_best_axis_1e-16_ohm_m2": 9.65, "resistivity_times_mean_free_path_along_worst_axis_1e-16_ohm_m2": 12.0}, "structure": {"cell": {"a": 4.176, "c": 12.698}, "sites": [["Y", "2a", 0, 0, 0], ["Mg", "4d", 0, 0.5, 0.25], ["Ag", "4e", 0, 0, 0.3944]], "relaxed_in": "r²SCAN", "starting_structure": "a calculated one from the Open Quantum Materials Database"}, "ground_state": {"method": "r²SCAN", "program": "dft", "energy_above_hull_meV_per_atom": 58, "magnetic_order": "none"}, "notes_on_the_results": {"notes": ["The plasma frequency is 6.25 eV in the ab plane and 5.68 along c, with a root mean square of 6.06. On their own k-mesh, these sums have 0.57 states per eV and atom at the Fermi level.", "The resistivity times λ is 9.65 × 10⁻¹⁶ Ω m² in the ab plane and 12.0 along c, with a harmonic mean of 10.3."]}, "run_times": {"this_property": ["r²SCAN single point with band energies, 4 runs (5 atoms, 400 k-points): from 10 s (bands at 87 k-points) to 23 s (bands at 180 k-points) on 4 vCPUs, summing to 68 s.", "r²SCAN single point with band energies (5 atoms, 400 k-points, bands at 525 k-points): 7 s on 16 vCPUs (AMD EPYC).", "BoltzTraP2, band interpolation and Boltzmann transport, 3 runs (5 atoms, 5 bands): from 10 s (87 irreducible k-points) to 12 s (525 irreducible k-points) on 4 vCPUs (AMD EPYC), summing to 32 s.", "Together these used 8.5 vCPU-minutes."]}}